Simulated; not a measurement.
{"material": "amorphous Sn₆₂Ga₂₆W₁₂ oxide", "family": "amorphous oxide semiconductors", "design": {"base": "Sn", "second": "Ga", "second_percent": 26, "third": "W", "third_percent": 12, "fourth": null, "fourth_percent": 0}, "nominal_atomic_percent": {"Ga": 8.7, "O": 66.56, "Sn": 20.74, "W": 4.01}, "method": "The learned potential PET-MAD-S 1.6 cooled 6 melts of about 100 atoms (starting temperature 3300 to 3500 K) at 72 to 78 K/ps, with its pressure corrected to DFT's, to 45% of their starting temperature, and then to 300 K in a few ps. r²SCAN+rVV10 then relaxed each glass's atoms and volume at 0 K. Springs kept the hot anions from pairing. So fast a quench leaves more disorder than a real glass has, and the composition may really crystallise or unmix. VASP then calculated the cells in r²SCAN+rVV10 at one k-point, without spin. A cell counts as relaxed if no force is over 0.15 eV/Å. A learned potential proposes how the ions follow a strain or a field, and directions in which it slides are pinned. That can leave one cell's modulus a fifth too high. The moduli are Voigt's averages, an upper bound. Neighbours are counted within 1.32 times the cation's usual distance to its three nearest anions, and their means are over the cations. The mean bond length averages each kind of bond's median. The formation energy is from the elements' crystals and molecules, whose runs had their own cutoff and k-meshes, with no correction. The electrons' responses are plain r²SCAN's. ε∞ is from our DFT code, by perturbation theory on a 3×3×3 mesh, with the cells as VASP had relaxed them. The ions' part of κ is VASP's, with Born charges from a finite field at one k-point. The spectrum is VASP's, of independent electrons on a 3×3×3 mesh, with the empty bands raised by HSE06's shift. Tauc's line is fitted where α is 30,000 to 200,000 per cm, and no gap is given where it ends well below the cells' lowest transitions. The index is at 633 nm, from our DFT code's ε∞, with that spectrum's dispersion.", "check_against_measurements": {"summary": "Against measurements on dense films and bulk glasses of oxides and oxynitrides, this method's mean error, and its root-mean-square error in a change, were: density 1% low and 5% (45 cases); Young's modulus 18% low and 21% (29 cases); index 1% high and 3% (34 cases); dielectric constant κ 3% low and 37% (76 cases); Tauc gap 13% low and 23% (31 cases, and 1 with no value). Over amorphous materials of all sorts, they were 1% high and 2% for 50 bond lengths, and 1% high and 13% for 53 coordination numbers. No formation energy or thermal conductivity was compared. Those cases had ε∞ from VASP's finite field at one k-point, so the index and κ with our DFT code's ε∞ haven't been compared with measurements.", "properties": {"density": {"bar": "met", "least_change_taken_as_resolved": "12%"}, "Young's modulus": {"bar": "missed, with an error in a change of 21% (23% among films), against a bar of 11% and 64% for predicting no change", "least_change_taken_as_resolved": "26%"}, "refractive index": {"bar": "missed, with an error in a change of 4.1% among films, against a bar of 3.5% and 19% for predicting no change", "least_change_taken_as_resolved": "7%"}, "dielectric constant κ": {"bar": "missed, with an error in a change of 37% (45% among films), against a bar of 15% and 90% for predicting no change", "least_change_taken_as_resolved": "57%"}, "mean bond length": {"bar": "missed, with an error in a change of 2.7% among films, against a bar of 2% and 22% for predicting no change", "least_change_taken_as_resolved": "4%"}, "mean coordination number": {"bar": "missed, with an error in a change of 13% (15% among films), against a bar of 10% and 69% for predicting no change", "least_change_taken_as_resolved": "17%"}}}, "density_g_per_cm3": {"mean": 6.216, "standard_error": 0.078, "cells": 6}, "youngs_modulus_gpa": {"mean": 114.032, "standard_error": 4.753, "cells": 6}, "refractive_index": {"mean": 2.04, "standard_error": 0.012, "cells": 4}, "static_dielectric_constant": {"mean": 13.045, "standard_error": 0.536, "cells": 4}, "tauc_gap_ev": {"mean": 3.218, "standard_error": 0.058, "cells": 4}, "mean_coordination": {"mean": 5.527, "standard_error": 0.031, "cells": 6}, "mean_bond_length_angstrom": {"mean": 2.011, "standard_error": 0.002, "cells": 6}, "formation_energy_ev_per_atom": {"mean": -1.851, "standard_error": 0.006, "cells": 6}, "reuss_lower_bound_on_youngs_modulus_gpa": 102.47, "neighbours": {"Ga": {"O": {"number": 4.846, "median_distance_angstrom": 1.921}}, "O": {"Ga": {"number": 0.63, "median_distance_angstrom": 1.921}, "Sn": {"number": 1.822, "median_distance_angstrom": 2.068}, "W": {"number": 0.325, "median_distance_angstrom": 1.865}}, "Sn": {"O": {"number": 5.832, "median_distance_angstrom": 2.068}}, "W": {"O": {"number": 5.417, "median_distance_angstrom": 1.865}}}, "spectrum": {"note": "Near and below the gap it includes the defect states that so fast a quench leaves.", "photon_energy_ev": [2.2, 2.7, 3.2, 3.7, 4.2, 4.7, 5.2, 5.7, 6.2], "epsilon_2": [0.0, 0.0, 0.043, 0.221, 0.606, 1.113, 1.687, 2.212, 2.81]}, "notes_on_the_results": {"remarks": ["HSE06's highest filled and lowest empty levels at Γ, which may be a defect's, lie 2.84, 2.85, 3.07, 2.90 eV apart in the cells. It puts the six levels on each side of the gap 1.13 eV further apart, on average, than r²SCAN does.", "Tauc's line is fitted to the cells' mean r²SCAN spectrum of independent electrons, raised by that much, where α is 30,000 to 200,000 cm⁻¹. α first reaches 10,000 cm⁻¹ at 3.50 eV and 100,000 cm⁻¹ at 4.65 eV.", "The cells' own indices are 2.054, 2.046, 2.058, 2.003, and those cells' mean density is 6.163 g/cm³."]}, "run_times": ["melt and quench on the learned potential PET-MAD-S 1.6, 6 runs (96 to 104 atoms): 8,340 to 12,938 s each on 4 vCPUs (AMD EPYC).", "r²SCAN response to a field in our DFT code, 4 runs (96 to 104 atoms): 29 to 36 s each on one H100."]}